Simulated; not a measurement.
{"material": "amorphous Si₀.₆Sc₀.₄O₁.₈ on GaN", "family": "amorphous insulators on GaN and silicon carbide", "design": {"channel": "GaN", "host": "Si", "guest": "Sc", "share": 0.4, "nitrogen": 0}, "what": "one cell of amorphous Si₀.₆Sc₀.₄O₁.₈", "formula": "Sc16O72Si24", "method": "Quenched from the melt with the learned potential PET-MAD, which also gave the vibrations, and relaxed with its cell in r²SCAN (our DFT code). The gap with vibrations is from one snapshot, so its difference from the gap at rest is noisy. A gap is at Γ. It passes over one filled level for every 20 anions, and up to as many empty ones that are spread over fewer than ten atoms. The optical permittivity is from r²SCAN in VASP.", "check_against_measurements": {"summary": "Barriers for holes were compared with 18 photoemission values from three groups, mostly of simple oxides on GaN. A change of insulator within one group's values was 0.63 eV off, against 1.03 eV for predicting no change, but among the metal oxides alone it was hardly better than predicting no change. Barriers for electrons failed the same check (1.6 eV off, no better than no change), and oxynitrides, the interface's own dipole and the other properties are unchecked.", "properties": {"barrier for holes": {"bar": "missed, with an error in a change of 0.63 eV, where 0.5 was allowed and predicting no change gives 1.03", "least_change_taken_as_resolved": "0.65 eV"}}, "failed": {"barrier for electrons": "an error in a change of 1.63 eV, against a bar of 0.50 and 1.60 for predicting no change"}}, "known_limit": "Against 12 measured cases on GaN and SiC, ten of this method's conduction edges were within about 0.8 eV, as often high as low. MgO's was about 3 eV too low, and that of an oxide of Al and Ti 1.5 eV too high. So a change in the barrier for electrons between insulators was no better than predicting none.", "caveats": ["By our own rule, a cell is partly crystallised if its cations' strongest Bragg peak is over half a perfect crystal's. Glassy ones have 0.15 to 0.4 of it, and some lie between.", "The hybrid's gaps of these glasses can miss those of real films by about 2 eV either way. Silica's is 9.9 eV against a measured 8.9 (Afanas'ev and Stesmans, 2000), and MgO's barriers on GaN are 2.3 eV for holes and 0.1 for electrons, against a measured 1.2 and 2.8 (Supardan and colleagues, 2019)."], "quench_ps": 13.8, "partly_crystallised": false, "density_g_cm3": 2.662, "optical_permittivity_zz": 2.693, "gap_ev": {"r2scan": 4.627, "hse06": 5.97, "dielectric_dependent_pbe0": 8.036, "dielectric_dependent_pbe0_with_vibrations": 7.789}, "cations": {"Sc": {"anions_around": 5.438, "median_bond_angstrom": 2.096}, "Si": {"anions_around": 4.0, "median_bond_angstrom": 1.627}}, "largest_force_left_ev_angstrom": 0.045, "structure_from_learned_potential": {"lattice_angstrom": [[11.82, 0.0, 0.0], [0.0, 11.82, 0.0], [0.0, 0.0, 11.82]], "sites_fractional": [["O", 0.9027, 0.3513, 0.0287], ["O", 0.2463, 0.3096, 0.5577], ["O", 0.025, 0.0343, 0.2979], ["O", 0.3636, 0.1208, 0.5532], ["Si", 0.4611, 0.903, 0.4267], ["Si", 0.9617, 0.3496, 0.9058], ["Sc", 0.6114, 0.2788, 0.4306], ["Si", 0.0474, 0.8009, 0.5585], ["O", 0.1654, 0.7344, 0.575], ["O", 0.866, 0.3488, 0.3043], ["O", 0.9507, 0.0894, 0.5044], ["Si", 0.4095, 0.1215, 0.0602], ["O", 0.4256, 0.67, 0.3568], ["O", 0.2543, 0.9208, 0.7325], ["O", 0.0663, 0.3722, 0.3995], ["Si", 0.7951, 0.1915, 0.7925], ["Sc", 0.044, 0.9166, 0.1407], ["O", 0.8851, 0.2991, 0.5213], ["O", 0.9714, 0.0807, 0.0866], ["Sc", 0.4749, 0.6727, 0.8942], ["O", 0.2539, 0.4127, 0.2693], ["Sc", 0.7838, 0.0257, 0.06], ["O", 0.5409, 0.1702, 0.0524], ["Si", 0.1365, 0.8715, 0.7759], ["O", 0.0795, 0.2864, 0.2004], ["O", 0.0091, 0.7394, 0.1931], ["Si", 0.9053, 0.5681, 0.8215], ["O", 0.2062, 0.9895, 0.1865], ["O", 0.77, 0.6451, 0.0994], ["O", 0.5365, 0.587, 0.5797], ["O", 0.8036, 0.1481, 0.6616], ["O", 0.7785, 0.5306, 0.8481], ["O", 0.6454, 0.6302, 0.3888], ["Sc", 0.1547, 0.1395, 0.2472], ["O", 0.0655, 0.9567, 0.8589], ["O", 0.5353, 0.012, 0.4738], ["O", 0.3345, 0.7104, 0.9613], ["O", 0.914, 0.5101, 0.4687], ["O", 0.9952, 0.4798, 0.8757], ["Si", 0.2477, 0.7468, 0.0589], ["Si", 0.6277, 0.2539, 0.1244], ["Si", 0.2718, 0.4288, 0.6189], ["O", 0.0239, 0.8607, 0.6842], ["Si", 0.465, 0.5459, 0.6874], ["O", 0.4208, 0.0002, 0.1248], ["O", 0.4007, 0.8364, 0.5289], ["O", 0.5752, 0.7066, 0.1921], ["O", 0.7523, 0.608, 0.58], ["Si", 0.9294, 0.3823, 0.4208], ["O", 0.8673, 0.307, 0.811], ["Si", 0.3233, 0.2294, 0.4801], ["Sc", 0.9118, 0.7072, 0.0568], ["Si", 0.497, 0.0973, 0.5822], ["O", 0.6406, 0.3653, 0.0506], ["O", 0.3813, 0.6548, 0.7255], ["O", 0.4321, 0.2952, 0.4246], ["O", 0.169, 0.6811, 0.3377], ["Si", 0.1072, 0.6432, 0.225], ["Sc", 0.5418, 0.108, 0.859], ["O", 0.8947, 0.8741, 0.0209], ["Si", 0.6488, 0.5574, 0.5052], ["Si", 0.3304, 0.9311, 0.1997], ["O", 0.1884, 0.6354, 0.1132], ["Sc", 0.287, 0.6798, 0.4486], ["O", 0.85, 0.9249, 0.396], ["O", 0.6579, 0.4259, 0.4766], ["O", 0.5724, 0.2064, 0.5791], ["Si", 0.5508, 0.7037, 0.3249], ["O", 0.3877, 0.1083, 0.9269], ["O", 0.2604, 0.1915, 0.3635], ["O", 0.3687, 0.9369, 0.3325], ["Si", 0.8421, 0.1695, 0.5308], ["Sc", 0.3791, 0.3065, 0.2615], ["O", 0.0619, 0.8993, 0.4663], ["O", 0.9413, 0.722, 0.5259], ["Sc", 0.7053, 0.9814, 0.3543], ["O", 0.1898, 0.4636, 0.7211], ["O", 0.0629, 0.2583, 0.9017], ["O", 0.7494, 0.1865, 0.1298], ["Si", 0.6388, 0.8622, 0.8806], ["Sc", 0.6501, 0.4538, 0.913], ["Si", 0.8873, 0.6022, 0.5644], ["Sc", 0.9048, 0.2653, 0.1644], ["Sc", 0.0176, 0.1047, 0.9262], ["Sc", 0.2031, 0.6276, 0.7091], ["O", 0.6212, 0.7759, 0.9875], ["O", 0.3277, 0.2002, 0.1382], ["O", 0.2709, 0.5418, 0.5395], ["O", 0.8543, 0.0919, 0.8741], ["Sc", 0.4044, 0.8717, 0.6964], ["O", 0.3263, 0.8025, 0.1597], ["O", 0.6653, 0.2184, 0.8298], ["Si", 0.6403, 0.6722, 0.0792], ["O", 0.6399, 0.9891, 0.9331], ["O", 0.9422, 0.5807, 0.6892], ["O", 0.751, 0.8453, 0.8077], ["O", 0.5705, 0.8393, 0.3674], ["Sc", 0.9095, 0.8575, 0.8429], ["O", 0.5236, 0.8248, 0.8119], ["O", 0.1457, 0.8362, 0.0366], ["O", 0.0543, 0.5154, 0.2302], ["O", 0.4031, 0.4259, 0.6656], ["Si", 0.1185, 0.4004, 0.2743], ["O", 0.5362, 0.5305, 0.8034], ["O", 0.1484, 0.7424, 0.8155], ["Si", 0.9694, 0.987, 0.4148], ["O", 0.7232, 0.9682, 0.1956], ["O", 0.4979, 0.0261, 0.7007], ["O", 0.9264, 0.6912, 0.8844], ["O", 0.5701, 0.5771, 0.0096], ["O", 0.5655, 0.2746, 0.2474], ["O", 0.7421, 0.1446, 0.4356]]}, "structure_after_r2scan": {"lattice_angstrom": [[11.352, -0.105, 0.008], [-0.105, 11.758, -0.26], [0.008, -0.26, 11.905]], "sites_fractional": [["O", 0.9097, 0.3745, 0.0383], ["O", 0.2352, 0.2973, 0.5548], ["O", 0.0221, 0.0247, 0.2981], ["O", 0.3568, 0.1099, 0.5457], ["Si", 0.4615, 0.8931, 0.42], ["Si", 0.9625, 0.3648, 0.9133], ["Sc", 0.6141, 0.2781, 0.436], ["Si", 0.0603, 0.8133, 0.5617], ["O", 0.179, 0.7431, 0.5786], ["O", 0.8535, 0.3424, 0.3154], ["O", 0.966, 0.1051, 0.5033], ["Si", 0.3979, 0.1149, 0.0613], ["O", 0.4308, 0.6566, 0.3453], ["O", 0.2635, 0.9372, 0.7283], ["O", 0.0647, 0.3696, 0.4101], ["Si", 0.796, 0.1889, 0.7992], ["Sc", 0.0328, 0.9141, 0.1481], ["O", 0.8785, 0.3088, 0.5333], ["O", 0.9854, 0.0985, 0.0954], ["Sc", 0.4677, 0.6636, 0.8937], ["O", 0.2592, 0.4202, 0.2848], ["Sc", 0.7825, 0.0276, 0.0637], ["O", 0.5259, 0.1801, 0.0432], ["Si", 0.1467, 0.8829, 0.7787], ["O", 0.0778, 0.2957, 0.2064], ["O", 0.9965, 0.7439, 0.2069], ["Si", 0.9075, 0.5781, 0.8107], ["O", 0.2025, 0.9809, 0.1759], ["O", 0.7929, 0.6393, 0.0676], ["O", 0.5331, 0.599, 0.5759], ["O", 0.8146, 0.1485, 0.6677], ["O", 0.775, 0.5367, 0.8221], ["O", 0.6576, 0.6276, 0.3904], ["Sc", 0.1436, 0.1388, 0.2296], ["O", 0.0781, 0.9648, 0.8707], ["O", 0.5377, 0.0051, 0.4702], ["O", 0.3166, 0.6723, 0.9614], ["O", 0.9105, 0.516, 0.467], ["O", 0.9944, 0.4956, 0.8781], ["Si", 0.2352, 0.7271, 0.0581], ["Si", 0.6217, 0.2632, 0.1147], ["Si", 0.2616, 0.4214, 0.6123], ["O", 0.0291, 0.8721, 0.6884], ["Si", 0.462, 0.5459, 0.6793], ["O", 0.4268, 0.005, 0.1356], ["O", 0.4043, 0.8239, 0.5202], ["O", 0.6009, 0.6882, 0.1892], ["O", 0.7563, 0.6205, 0.588], ["Si", 0.923, 0.3831, 0.4286], ["O", 0.8556, 0.3146, 0.8282], ["Si", 0.315, 0.2164, 0.475], ["Sc", 0.9457, 0.7061, 0.04], ["Si", 0.4946, 0.0908, 0.5804], ["O", 0.6437, 0.3695, 0.0396], ["O", 0.3748, 0.6529, 0.7201], ["O", 0.4305, 0.283, 0.4235], ["O", 0.1715, 0.6975, 0.3437], ["Si", 0.0948, 0.6486, 0.2409], ["Sc", 0.5284, 0.0959, 0.8586], ["O", 0.8979, 0.8802, 0.0225], ["Si", 0.6526, 0.5637, 0.508], ["Si", 0.3301, 0.9251, 0.1959], ["O", 0.1701, 0.6246, 0.1241], ["Sc", 0.2937, 0.6695, 0.4496], ["O", 0.8537, 0.9242, 0.419], ["O", 0.6575, 0.4293, 0.4866], ["O", 0.5706, 0.2041, 0.5802], ["Si", 0.5624, 0.6928, 0.3181], ["O", 0.3689, 0.0833, 0.9321], ["O", 0.2508, 0.1832, 0.3557], ["O", 0.3649, 0.9244, 0.3285], ["Si", 0.8479, 0.1741, 0.5379], ["Sc", 0.3759, 0.3016, 0.2637], ["O", 0.0789, 0.9127, 0.4755], ["O", 0.9509, 0.7307, 0.5249], ["Sc", 0.7102, 0.9789, 0.3627], ["O", 0.1889, 0.4568, 0.7231], ["O", 0.0666, 0.274, 0.9034], ["O", 0.7448, 0.1923, 0.1201], ["Si", 0.6334, 0.8611, 0.8879], ["Sc", 0.6546, 0.4468, 0.897], ["Si", 0.8951, 0.6122, 0.5635], ["Sc", 0.9008, 0.2794, 0.1646], ["Sc", 0.0331, 0.1179, 0.9347], ["Sc", 0.1835, 0.6221, 0.7039], ["O", 0.625, 0.7757, 0.9919], ["O", 0.3082, 0.195, 0.1354], ["O", 0.2464, 0.5337, 0.5369], ["O", 0.863, 0.0936, 0.8773], ["Sc", 0.4008, 0.8528, 0.691], ["O", 0.3274, 0.798, 0.1425], ["O", 0.6581, 0.206, 0.8298], ["Si", 0.6564, 0.6654, 0.0673], ["O", 0.6337, 0.99, 0.9435], ["O", 0.9634, 0.5862, 0.6823], ["O", 0.7449, 0.8508, 0.8071], ["O", 0.5758, 0.8322, 0.3579], ["Sc", 0.9087, 0.8742, 0.8448], ["O", 0.5099, 0.8239, 0.8241], ["O", 0.122, 0.8069, 0.0353], ["O", 0.0457, 0.5193, 0.2584], ["O", 0.4027, 0.4249, 0.6422], ["Si", 0.1185, 0.4059, 0.2895], ["O", 0.5322, 0.525, 0.7942], ["O", 0.1645, 0.7539, 0.8103], ["Si", 0.9784, 0.9909, 0.4223], ["O", 0.7424, 0.9763, 0.2052], ["O", 0.4974, 0.0179, 0.6942], ["O", 0.9299, 0.7056, 0.8682], ["O", 0.5755, 0.5729, 0.9964], ["O", 0.5611, 0.2848, 0.2394], ["O", 0.7452, 0.1427, 0.4426]]}, "run_times": ["r²SCAN and HSE06 on the channel's crystal in our DFT code (4 atoms): 11 s on 16 vCPUs (Intel Xeon).", "melt, quench and vibrations of the glass with PET-MAD, 6 runs (112 atoms): 978 to 3,005 s each on 4 vCPUs (AMD EPYC, Intel Xeon).", "r²SCAN relaxation of the glass in our DFT code, 6 runs (112 atoms): 117 to 459 s each on 16 vCPUs (AMD EPYC).", "levels of the glass in our DFT code, once with HSE06 and twice with dielectric-dependent PBE0, 6 runs (112 atoms): 226 to 379 s each on 16 vCPUs (AMD EPYC, Intel Xeon).", "melt and quench of the insulator on the channel with PET-MAD, 10 runs (289 atoms): 1,068 to 1,931 s each on 16 vCPUs (AMD EPYC, Intel Xeon).", "r²SCAN relaxation of the stack in our DFT code, 10 runs (379 atoms): 428 to 923 s each on 16 vCPUs (AMD EPYC, Intel Xeon)."]}